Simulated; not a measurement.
{"step": "AlH(CH3)2Cl* + RuCl(CO)3* → Al(CH3)2Cl* + RuHCl(CO)3*", "face": "RuAl(100)", "about": "Part of a network of reactions for the thermal atomic layer deposition of RuAl on itself. The slab was cut from the crystal at rev-vdW-DF2's lattice (a = 2.993 Å), and is 8.8 Å thick, with its lowest 57% of atoms held and Al outermost. In rev-vdW-DF2 it had the lowest surface energy of 8 endings of 5 low-index faces that aren't polar, each in its smallest cell, at chemical potentials midway between those of the film's equilibria with its two neighbouring solids. In rev-vdW-DF2's tests of this slab with Cl, CO and an adatom, a finer k-mesh than the energies' moved an energy of adsorption by up to 0.02 eV (0.9%), a wider cell (where the site was the same) by 0.02 eV (0.9%), and more held layers by 0.02 eV (1.2%), where the percentages are of those energies' mean size.", "method": "Plane-wave PAW DFT in our DFT code. rev-vdW-DF2 made the structures and vibrations, from starts that learned potentials proposed, and r²SCAN+rVV10, optB88-vdW and RPBE are single points on those structures. optB88-vdW is close kin to rev-vdW-DF2, so their agreement shows little, and RPBE has no dispersion, so it binds large fragments too weakly. A star marks what is adsorbed. Each fragment is alone in its cell on a clean face, where a film that grows is crowded and rough. Energies are electronic, with no zero-point energy unless they say so. The slab is Al72Ru54, with its lowest 72 atoms held, in a cell of 1.61 nm² by 27.5 Å, with a dipole correction. Its k-mesh is 2×2 shifted for structures and 3×3 for energies, which are extrapolated from a Gaussian smearing of 0.2 eV. Each energy had a search for lower electronic states. rev-vdW-DF2's also tested for a magnet, and the other methods have spin only where it found one. Wavenumbers are with the slab held still, so by the reduced mass the stretch of a bond to one of its atoms is too low, by up to about half where that atom is much the lighter. Reactants and products are each at their lowest found, and apart, from runs that aren't among those timed here. For a metal complex that any cycle doses, a whole silane, H2, O2, O3 and N2O, that is only among the forms in which it lands from the gas. Atoms count as bonded within 1.22 times the sum of their covalent radii plus 0.1 Å, and hollows of different stacking aren't told apart.", "search": "The learned potential PET-MAD began 18 scans and 40 guesses with the bonds half made, and refined the lowest, which it also tried at 24 other places. Another learned potential climbed from 32 copies of the lowest tops. DFT tried 2 of the lowest paths, and a lower one may exist. Moves between sites and conformers are taken to be faster than the step. One calculator jumped between all these structures, which is the likely cause of any warning on its trajectory's energy.", "known_errors": ["Against 15 barriers of small molecules on Ru, Rh, Ir and NiAl, derived from measurements (three are those of functionals that match molecular beams, one of them RPBE), the mean absolute error was 0.41 eV (46% of the mean size) in rev-vdW-DF2, 0.50 (55%) in r²SCAN+rVV10, 0.35 (39%) in optB88-vdW and 0.16 (18%) in RPBE. On average rev-vdW-DF2 put the 7 from the gas 0.56 eV (77%) too low, the 5 splittings on the surface 0.29 eV (31%) too low and the 3 recombinations 0.28 eV (22%) too high. In rev-vdW-DF2, 29 differences between them of over 0.2 eV (0.87 on average) were 58% off, and 86% had the right sign. So rev-vdW-DF2 missed our pass mark (0.2 eV and 25%, with differences under 50% off and 85% right in sign). RPBE met it. Trends between faces are barely tested. No measured case had a halogen, a precursor or a large ligand, or was on Mo or a silicide.", "In all 26 whole reactions that were checked against tabulated enthalpies (of metal halides, carbonyls and RuO₄), all four methods put the way from the gaseous precursor to the film too far uphill, by a mean 1.6 to 1.9 eV a molecule (47% to 57% of the mean size). Their spread doesn't show this error, and how it's shared among the steps is unknown.", "A random 162 steps were searched again on PET-MAD alone, about three times as hard and from another seed. In rev-vdW-DF2 its top was over 0.1 eV lower (about 14% of a typical barrier) in 24, and that much higher in 11. Only 10 of the lower ones were converged saddles that lead to the products, and those were at most 0.5 eV lower.", "As a test of the program alone, VASP made r²SCAN+rVV10 single points on the same structures for 1099 steps of smaller fragments without spin. Its barriers differed from our DFT code's by a mean 0.004 eV (0.6% of their mean size), and by at most 0.03."], "outcome": "On the lowest proposed path DFT found no saddle, and its start relaxed straight to the products. The top is no stationary point: DFT relaxed it with its reacting coordinates held where PET-MAD's path was highest, and with springs on any other bond within the adsorbate that was about to part.", "top_above_the_reactants_eV": {"rev-vdW-DF2": 1.18, "r²SCAN+rVV10": 1.27, "optB88-vdW": 1.12, "RPBE": 1.17, "range": "0.15 eV, 13% of their mean size (0.15 eV without RPBE)"}, "reaction_energy_eV": {"rev-vdW-DF2": 0.41, "r²SCAN+rVV10": 0.45, "optB88-vdW": 0.31, "RPBE": 0.04, "range": "0.41 eV, 136% of their mean size (0.14 eV without RPBE)", "signs": "agree"}, "rates": {"about": "By transition-state theory, at kT/h over the highest in free energy of the top and the two sides, with no tunnelling, diffusion or count of equivalent paths. Where two fragments meet, a constant is per site, and is to be multiplied by both coverages. The adsorbate's atoms vibrate harmonically on a rigid slab, with imaginary modes and those under 50 cm⁻¹ raised to that, which understates the entropy of what is loosely bound.", "°C": [200, 300, 400], "forward": {"rev-vdW-DF2_zero_point_change_to_the_top_eV": -0.05, "rev-vdW-DF2_prefactor_over_the_top_at_300_°C_per_s": "6.9e+12", "log10_rate_constant_per_s": {"rev-vdW-DF2": [0.7, 2.9, 4.4], "r²SCAN+rVV10": [-0.2, 2.1, 3.7], "optB88-vdW": [1.4, 3.4, 4.9], "RPBE": [0.8, 3.0, 4.5], "range": [1.6, 1.3, 1.2], "range_without_RPBE": [1.6, 1.3, 1.2]}}, "backward": {"rev-vdW-DF2_zero_point_change_to_the_top_eV": -0.08, "rev-vdW-DF2_prefactor_over_the_top_at_300_°C_per_s": "1.7e+12", "log10_rate_constant_per_s": {"rev-vdW-DF2": [4.8, 6.1, 7.1], "r²SCAN+rVV10": [4.4, 5.8, 6.8], "optB88-vdW": [4.5, 5.8, 6.8], "RPBE": [1.0, 3.0, 4.4], "range": [3.8, 3.1, 2.7], "range_without_RPBE": [0.4, 0.3, 0.3]}}}, "in_rev-vdW-DF2": {"apart": {"AlH(CH3)2Cl*": "Al to 4 Al and 1 Ru; C to 1 Al; Cl to 1 Al; H to 1 Al", "RuCl(CO)3*": "Ru to 3 Al and 1 Ru; C to 4 Al and 1 Ru; O to 2 Al; Cl to 1 Al", "Al(CH3)2Cl*": "Al to 4 Al and 1 Ru; C to 1 Al; Cl to 1 Al", "RuHCl(CO)3*": "Ru to 4 Al; C to 1 Al (×2); Cl to 1 Al; H to 1 Al"}, "along_the_path": {"top": {"eV_against_the_top_on_the_structures_mesh": 0.0, "parting_Al1–H11_Å": 1.84, "forming_H11–Ru12_Å": 2.28, "bonded": "Al to 4 Al and 1 Ru; C to 1 Al (×4); Cl to 1 Al (×2); H to 1 Al; Ru to 4 Al"}, "after": {"eV_against_the_top_on_the_structures_mesh": -0.72, "parting_Al1–H11_Å": 2.45, "forming_H11–Ru12_Å": 1.67, "bonded": "Al to 4 Al and 1 Ru; Cl to 1 Al (×2); H to 1 Al; Ru to 4 Al; C to 1 Al (×2)"}}, "at_the_top": {"bonds_to_the_slab_Å": {"Al1–Ru(s)": [2.62], "Al1–Al(s)": [2.62, 2.62, 2.67, 2.76], "C2–Al(s)": [2.27], "C6–Al(s)": [2.26], "Cl10–Al(s)": [2.34], "H11–Al(s)": [1.77], "Ru12–Al(s)": [2.75, 2.86, 2.87, 2.99], "C13–Al(s)": [2.13], "C17–Al(s)": [2.13], "Cl19–Al(s)": [2.28]}, "own_bonds_Å": {"Al1–C2": 2.15, "Al1–C6": 2.15, "Al1–Cl10": 2.42, "Al1–H11": 1.84, "Ru12–C13": 2.03, "C13–O14": 1.19, "Ru12–C15": 1.88, "C15–O16": 1.16, "Ru12–C17": 2.03, "C17–O18": 1.19, "Ru12–Cl19": 2.54}, "bader_charge_e": -2.99, "bader_charges_e": {"Al1": 2.13, "C2": -0.86, "C6": -0.86, "Cl10": -0.87, "Ru12": 0.35, "C13": 0.41, "O14": -1.1, "C15": 0.96, "O16": -1.11, "C17": 0.41, "O18": -1.1, "Cl19": -0.73}, "work_function_eV": {"clean": 3.39, "with_it": 4.43}, "d_band_centre_of_the_bonded_atoms_when_clean_eV": -1.23, "largest_move_of_a_slab_atom_Å": 0.23, "wavenumbers_cm-1": "305i 41 44 52 56 78 92 94 111 119 122 150 178 183 189 191 198 208 228 238 243 260 268 290 310 336 371 378 391 404 409 441 481 491 495 504 540 632 637 691 790 1203 1209 1273 1364 1367 1383 1393 1719 1762 1988 2861 2868 2945 2947 3014 3015", "structure_Å": "Al1 0.00 0.00 1.61; C2 1.99 -0.12 2.42; H3 2.52 -1.07 2.52; H4 1.39 -0.05 3.36; H5 2.69 0.73 2.54; C6 -1.99 -0.11 2.42; H7 -1.38 -0.12 3.35; H8 -2.65 0.76 2.58; H9 -2.57 -1.04 2.49; Cl10 0.00 2.28 2.41; H11 0.00 -1.83 1.82; Ru12 0.00 -4.10 2.06; C13 2.01 -3.97 2.24; O14 2.85 -3.74 3.05; C15 -0.01 -3.52 3.84; O16 -0.01 -3.06 4.90; C17 -2.01 -3.98 2.23; O18 -2.85 -3.76 3.05; Cl19 0.00 -6.62 2.38; Ru(s) 0.00 0.04 -1.01; Al(s) 2.19 -0.01 0.17; Al(s) -2.19 -0.01 0.17; Al(s) 0.00 -2.19 0.08; Al(s) 0.00 2.29 0.07; Al(s) 2.11 -4.20 0.12; Al(s) -2.11 -4.20 0.12; Al(s) 0.00 -6.38 0.12"}}, "notes": ["Whatever has over nine atoms other than H is in a wider cell than the rest. Each energy is taken against its own cell's clean slab.", "Another path has a saddle in rev-vdW-DF2, at +0.55 eV from this top."], "run_times": ["a search for a fragment's poses with the learned potential PET-MAD (137 atoms): 910 s on 16 vCPUs (Intel Xeon).", "a search for a step's saddles with the learned potential PET-MAD (145 atoms): 2,758 s on 16 vCPUs (AMD EPYC).", "rev-vdW-DF2 search for a saddle and its ends in our DFT code, with the learned potential PET-MAD choosing the steps, 2 runs (145 atoms): 488 to 2,272 s each on 16 vCPUs (AMD EPYC, Intel Xeon).", "rev-vdW-DF2 relaxation of a slab in our DFT code (126 atoms): 84 s on 16 vCPUs (AMD EPYC).", "rev-vdW-DF2 single point on a slab in our DFT code, with a search for lower electronic states, 3 runs (126 to 145 atoms): 52 to 442 s each on 16 vCPUs (AMD EPYC).", "r²SCAN+rVV10 single point on a slab in our DFT code, with a search for lower electronic states, 2 runs (126 to 145 atoms): 325 to 421 s each on 16 vCPUs (AMD EPYC, Intel Xeon).", "optB88-vdW single point on a slab in our DFT code, with a search for lower electronic states, 2 runs (126 to 145 atoms): 91 to 138 s each on 16 vCPUs (AMD EPYC).", "RPBE single point on a slab in our DFT code, with a search for lower electronic states, 2 runs (126 to 145 atoms): 63 to 149 s each on 16 vCPUs (AMD EPYC, Intel Xeon).", "searches for saddles and their ends with a learned potential, and not DFT (145 atoms): 31 s on one shared H100.", "rev-vdW-DF2 force constants of an adsorbate by finite differences in our DFT code, 4 runs (145 atoms): 720 to 1,242 s each on 16 vCPUs (AMD EPYC, Intel Xeon)."]}